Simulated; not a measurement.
{"formula": "Sr2Au5Al3", "space_group": "Ibam", "property": "relaxed structure and formation energy", "method": {"name": "r²SCAN", "program": "our DFT code", "known_error": "On alloys and other crystals with few anions or none in our tests, it missed measured formation enthalpies by 0.05 eV per atom and volumes by 1.5% on average. Its competing phases and elements may have used any of our builds. Put on one zero, their energies agreed within 0.13 meV per atom in nine of ten, but about one magnetic run in fifty ended in another state."}, "notes": ["A learned potential took the relaxation's first steps, and DFT finished it. No distortion of lower symmetry was looked for, except any that an order of spins or orbitals brings, so the crystal may be unstable against one.", "The values with spin–orbit coupling rest on a further run, with no atom moved. All the others leave it out. In our tests on six compounds, our DFT code and VASP differed by 0.01 eV per atom on average in the coupling's effect on the formation energy.", "The hull is built from a list of measured and predicted phases of these elements, in the same method. Most of those were relaxed by a learned potential and then loosely by DFT, which in a few left the potential's cell as it was.", "In our tests the cohesive energies of 22 transition metals missed by 0.4 eV per atom on average, and a compound carries its elements' errors in proportion.", "The states at the Fermi level are averaged over about 0.1 eV.", "A label such as Au1 counts that element's sites, in the structure's order.", "The formation energy is relative to fcc Sr (ferromagnetic in r²SCAN, unlike the real metal; the moments lower that metal by about 8 meV per Sr atom), fcc Au and fcc Al.", "Our list of phases has no other structure of this formula, so none was compared."], "values": {"formation_energy_eV_per_atom": -0.673, "energy_above_hull_meV_per_atom": 48, "cohesive_energy_eV_per_atom": 3.82, "band_gap_eV": 0.0, "states_at_fermi_level_per_eV_per_atom": 0.39, "unenhanced_sommerfeld_coefficient_mJ_per_K2_per_mol_of_atoms": 0.91, "density_g_per_cm3": 9.55, "volume_Å3_per_atom": 21.57, "magnetic_order": "none", "formation_energy_with_spin_orbit_eV_per_atom": -0.69, "band_gap_with_spin_orbit_eV": 0.0, "states_at_fermi_level_with_spin_orbit_per_eV_per_atom": 0.39, "dimensions_of_bonding": 3, "is_polar": false, "nearest_neighbours_Å": {"Au–Al": 2.54, "Sr–Au": 3.16}, "neighbours": {"Sr": "10 Au at 3.16 to 3.48 Å and 7 Al at 3.40 to 3.66 Å", "Au1": "4 Al at 2.58 Å, 4 Au (2 at 3.20 and 2 at 3.38 Å) and 4 Sr at 3.42 Å", "Au2": "3 Al (2 at 2.58 and 1 at 2.95 Å), 5 Au (2 at 2.88, 2 at 3.20 and 1 at 3.38 Å) and 4 Sr (2 at 3.41 and 2 at 3.48 Å)", "Au3": "3 Al (1 at 2.54 and 2 at 2.65 Å), 2 Au at 2.88 Å and 4 Sr (1 at 3.16, 2 at 3.42 and 1 at 3.47 Å)", "Al1": "6 Au (4 at 2.65 and 2 at 2.95 Å), 2 Al at 3.20 Å and 4 Sr at 3.66 Å [distorted cuboctahedron]", "Al2": "5 Au (1 at 2.54 and 4 at 2.58 Å) and 3 Sr (1 at 3.40 and 2 at 3.48 Å)"}, "lowest_mixture_of_other_formulas": [{"formula": "SrAu3Al2", "space_group": "Pnma", "share_of_atoms": 0.6, "formation_energy_eV_per_atom": -0.698, "structure_is_from": "the Materials Project"}, {"formula": "SrAu2Al", "space_group": "Pnma", "share_of_atoms": 0.4, "formation_energy_eV_per_atom": -0.754, "structure_is_by_analogy": true}], "energy_above_that_mixture_meV_per_atom": 48}, "structure": {"cell": {"a": 10.651, "b": 12.663, "c": 6.397}, "sites": [["Sr", "8j", 0.2352, 0.1341, 0], ["Au", "4a", 0, 0, 0.25], ["Au", "8g", 0, 0.2667, 0.25], ["Au", "8j", 0.1597, 0.4004, 0], ["Al", "4b", 0.5, 0, 0.25], ["Al", "8j", 0.1054, 0.8666, 0]], "relaxed_in": "r²SCAN", "before_relaxation": {"source": "a calculated one from the Alexandria database", "space_group": "Ibam", "cell": {"a": 10.769, "b": 12.836, "c": 6.385}, "sites": [["Sr", "8j", 0.2338, 0.1354, 0], ["Au", "4a", 0, 0, 0.25], ["Au", "8g", 0, 0.2695, 0.25], ["Au", "8j", 0.1628, 0.4023, 0], ["Al", "4b", 0.5, 0, 0.25], ["Al", "8j", 0.1035, 0.8657, 0]]}}, "notes_on_the_results": {"notes": ["No lower state came from starting with parallel spins."]}, "run_times": {"relaxation_and_ground_state": ["The learned potential PET-MAD, first guess at the structure, which DFT may not use (20 atoms): 14 s on 4 vCPUs (Intel Xeon).", "Our DFT code, r²SCAN single point, 2 runs (20 atoms): 32 s (96 k-points, light settings) and 44 s (24 k-points, spin-polarised) on 4 vCPUs (Intel Xeon).", "Our DFT code, r²SCAN single point, 3 runs (20 atoms): from 16 s to 32 s (both of those: 96 k-points, spin-polarised, light settings) on 16 vCPUs (Intel Xeon), summing to 73 s.", "Our DFT code, r²SCAN relaxation (20 atoms, 96 k-points, 6 steps): 27 s on 16 vCPUs (Intel Xeon).", "Our DFT code, r²SCAN single point with band energies (20 atoms, 96 k-points, bands at 117 k-points): 53 s on 16 vCPUs (Intel Xeon).", "Our DFT code, r²SCAN single point with density of states (20 atoms, 45 k-points, 360-point k-mesh for the density of states): 22 s on 16 vCPUs (Intel Xeon).", "Our DFT code, r²SCAN+SOC single point with density of states (20 atoms, 45 k-points, 360-point k-mesh for the density of states): 1.8 min on 16 vCPUs (Intel Xeon).", "Together these used 81 vCPU-minutes."]}}